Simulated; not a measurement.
{"formula": "Ba3Lu4O9", "space_group": "R3", "property": "core-level binding energy in X-ray photoemission", "of": {"line": "O 1s"}, "method": {"name": "HSE06 without the valence electrons' spin–orbit coupling, with a core electron taken out of one atom in a supercell of 64 atoms, and the valence electrons relaxed (ΔSCF)", "program": "dft", "known_error": "In our tests without moments, this calculation in HSE06 missed 25 measured lines of B to Ti by 0.45 eV on average, mostly on the low side."}, "notes": ["The hole leaves the supercell charged. The DFT code adds 0.51 eV for its periodic images, with the electrons' permittivity of 4.0 to 4.1 that it gives in r²SCAN.", "Counted from the valence band's top, an energy tells as much of that top as of the atom's charge, and a spectrum that is counted from the Fermi level would lie higher.", "The sites of O are numbered as the structure lists them, and a value without a site is the mean over its atoms.", "The energies are the calculation's own, with no measured line to set their scale. In the supercell, the DFT code's search for a lower state of the electrons was off. Satellites, vibrations and surfaces are left out.", "The remaining notes are on the crystal's structure and ground state.", "The gap in r²SCAN is typically 20 to 30% too narrow, by our tests."], "structure": {"cell": {"a": 5.999, "c": 24.866}, "sites": [["Ba", "3a", 0, 0, 0], ["Ba", "3a", 0, 0, 0.1617], ["Ba", "3a", 0, 0, 0.5829], ["Lu", "3a", 0, 0, 0.2987], ["Lu", "3a", 0, 0, 0.4233], ["Lu", "3a", 0, 0, 0.7373], ["Lu", "3a", 0, 0, 0.8623], ["O", "9b", 0.0009, 0.5412, 0.5808], ["O", "9b", 0.0137, 0.443, 0.0247], ["O", "9b", 0.1134, 0.7646, 0.4683]], "relaxed_in": "r²SCAN", "starting_structure": "a calculated one from the Materials Project"}, "values": {"binding_energy_from_the_valence_band_top_eV": 526.11, "binding_energy_from_the_valence_band_top_by_site_eV": {"O1": 526.03, "O2": 526.15, "O3": 526.14}, "counted_from": "the valence band's top"}, "ground_state": {"method": "r²SCAN", "program": "dft", "energy_above_hull_meV_per_atom": 0, "magnetic_order": "none"}, "notes_on_the_results": {"notes": ["The same calculation in plain r²SCAN gives a mean of 527.76 eV. Part of that difference is the core's own, and alike in all of the element's crystals."]}, "run_times": {"this_property": ["HSE06 single point (16 atoms, 16 k-points): 19 s on 16 vCPUs (AMD EPYC).", "r²SCAN DFPT permittivity and Born charges with their ground state (16 atoms, 49 k-points, 49-point k-mesh for the density and further k-points of its own for the field's response): 20 s on 16 vCPUs (AMD EPYC).", "pydefect, image-charge correction: 2 s on 4 vCPUs (Intel Xeon).", "HSE06 ΔSCF core-level binding energy from a ground state and a spin-polarised core-hole run, 3 runs (64 atoms, 4 k-points): 28 to 30 min each on 32 vCPUs (AMD EPYC), summing to 87 min.", "r²SCAN single point (16 atoms, 16 k-points): 5 s on 4 vCPUs (AMD EPYC).", "r²SCAN ΔSCF core-level binding energy from a ground state and a spin-polarised core-hole run, 3 runs (64 atoms, 4 k-points): 82 to 91 s each on 16 vCPUs (AMD EPYC), summing to 4.3 min.", "Together these used 48 vCPU-hours."]}}